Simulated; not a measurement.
{"stack_from_the_bottom_up": "Mo(110) | NiAl(110)", "subject": "The electrical resistance and the adhesion of a clean, sharp join of two conductors, as at the floor of a via in a chip's wiring.", "series": ["Sharp joins of Mo and NiAl (what changes is their faces or their orientation, and with those the strains of the match)", "Sharp joins with Mo(110) (what changes is the other conductor, and with it the match of the lattices)", "Sharp joins with NiAl(110) (what changes is the other conductor, and with it the match of the lattices)"], "method": {"structure": "Plane-wave PAW r²SCAN in our DFT code, at 0 K, with a smooth cutoff centred on 480 eV and no spin–orbit coupling. The slab has 70 atoms and 44 Å², with vacuum beyond it and a dipole correction. Its crystals share one plane lattice, at which each bulk was relaxed along the normal. Each lead's outer planes keep that bulk's spacing, and the upper ones move as one block. The rest was relaxed with 18 k-points in the plane and 0.2 eV of Gaussian smearing, without spin.", "search": "The learned potentials PET-MAD-XS and PET-MAD proposed forms, in 360 relaxations and short anneals. Those varied each crystal's translation and twin, and the number of each lead's atoms at its face (by whole formula units), which come from or go to its bulk. 2 of 2 independent searches ended within 0.01 J/m² of PET-MAD's lowest. r²SCAN relaxed 2 forms, and the lowest that kept both leads' crystals whole is given. The faces, their terminations and orientation, and the repeat were chosen, and not searched. The interfaces were kept sharp, so mixing and reaction weren't tried.", "resistance": "Landauer transmission at zero bias between two semi-infinite perfect crystals, from plane-wave PAW DFT in our DFT code, in r²SCAN, PBEsol and LAK (the meta-GGA of Lebeda, Aschebrock and Kümmel), all on one structure. The junction's potential comes from a slab of 140 atoms, with about 15 Å or more of each crystal, k-points that span 38 Å or more, a Gaussian smearing of 0.1 eV and no search for lower electronic states. Each crystal's potential comes from a bulk run of its own. The plane waves fade out smoothly around 480 eV in r²SCAN, 360 eV in PBEsol and 570 eV in LAK. The conductance per area, G, is averaged over the electrons' energies at 300 K, with the atoms at rest, and is summed over 110 inequivalent k-points in r²SCAN, on a fixed mesh of 18×12. With G₁ and G₂ the perfect crystals' ballistic conductances, the specific resistance is 1/G − (1/G₁ + 1/G₂)/2, a formula that takes the arriving electrons' directions to be randomised. 1 fΩ m² is 10⁻¹⁵ Ω m².", "adhesion": "The work of adhesion parts two materials. A bare lead is left with a perfect, pure face, for which any atoms come from or go to its bulk. Each half keeps the stack's plane lattice, and was shaken and relaxed by r²SCAN, with no search for reconstructions. The energies are single points with 40 k-points and 0.15 eV of smearing, extrapolated to none, each with a search for lower electronic states, which tries other magnetic orders in r²SCAN only. PBEsol and RPBE use r²SCAN's structures, scaled evenly to their own mean volume of the two leads."}, "checks_and_errors": {"resistance": "This method missed its lab check. On sharp joins of 27 pairs of elemental metals, the main method differed from the resistances measured in cold, mostly sputtered multilayers by a factor of 1.8 on average, with 16 too high, and several off by over threefold. A magnet counted by a quarter of the sum of its two spins' resistances. Without the 4 pairs that mix most in those samples the mean factor was 1.6. Where two pairs' measurements differ by over 75%, it ordered them rightly 83% of the time. Through a layer of h-BN it was many orders of magnitude under the one measurement, whose transferred sheet may not have been in clean contact. We found no usable measurement for a conducting liner, a residue or a compound's join. As a second code, SIESTA with TBtrans repeated 88 of our smaller junctions in PBEsol, on the same structures and by the same formula. Of those, 53 had a liner or residue, and 81 were drawn at random. It gave no result on 2 more. It hadn't finished 2 more. Our DFT code's whole resistance differed from SIESTA's by a median 1.9%, and by at most 17%.", "adhesion": "Works of adhesion missed our lab check, on 12 similar pairs, nearly all with Cu. Clean cells at 0 K differed from the measurements, most of which were made hot, by 99% of their size on average (10 too high).", "our_tests_of_these_stacks": "In 12 stacks, longer leads with refined k-points moved the resistance by under 4%, but by 9% through graphene. In eight, denser k-points moved the work by under 1%. Relaxing 4 Å more of each lead moved the work by up to 3%, and the resistance by up to 4% in six joins and by 5, 9 and 21% through three crystalline films. In 12 joins drawn at random, a search of twice the effort from another seed found a form over 0.01 J/m² lower once, by 0.02 J/m². Another orientation can change both values far more. ", "limits": "A real join is often rough, mixed or contaminated. A small repeat has no widely spaced misfit dislocations, and fixes the crystals' orientation and strain."}, "layers_in_r²SCAN": {"lower Mo": {"crystal": "bcc", "surface_cells": 6, "principal_strains_in_the_plane_percent": [2.5, 2.5], "strain_along_the_normal_percent": -2.2}, "upper NiAl": {"crystal": "CsCl type", "surface_cells": 4, "principal_strains_in_the_plane_percent": [-2.4, -2.4], "strain_along_the_normal_percent": 1.5, "least_angle_between_its_closest_rows_and_those_of_the_crystal_below_deg": 16}, "atoms_added_to_the_lower_and_the_upper_lead's_perfect_face": [0, 0]}, "resistance": {"by_method": {"r²SCAN": {"specific_resistance_fOhm_m2": 1.67, "conductance_per_fOhm_m2": 0.3868, "perfect_crystal's_ballistic_conductance_per_fOhm_m2": {"lower Mo": 1.12, "upper NiAl": 1.06}, "percent_of_channels_reflected": {"lower Mo": 65.5, "upper NiAl": 63.4}, "percent_that_must_reflect_for_want_of_a_channel_at_the_same_wavevector_of_this_cell": {"lower Mo": 19.0, "upper NiAl": 14.0}, "change_in_the_resistance_on_every_other_k_point_percent": 0.9}, "PBEsol": {"specific_resistance_fOhm_m2": 1.61, "conductance_per_fOhm_m2": 0.3987, "perfect_crystal's_ballistic_conductance_per_fOhm_m2": {"lower Mo": 1.16, "upper NiAl": 1.06}, "percent_of_channels_reflected": {"lower Mo": 65.7, "upper NiAl": 62.4}, "percent_that_must_reflect_for_want_of_a_channel_at_the_same_wavevector_of_this_cell": {"lower Mo": 20.0, "upper NiAl": 12.0}, "change_in_the_resistance_on_every_other_k_point_percent": -2.1}, "LAK": {"specific_resistance_fOhm_m2": 1.75, "conductance_per_fOhm_m2": 0.3721, "perfect_crystal's_ballistic_conductance_per_fOhm_m2": {"lower Mo": 1.08, "upper NiAl": 1.05}, "percent_of_channels_reflected": {"lower Mo": 65.6, "upper NiAl": 64.7}, "percent_that_must_reflect_for_want_of_a_channel_at_the_same_wavevector_of_this_cell": {"lower Mo": 18.0, "upper NiAl": 16.0}, "change_in_the_resistance_on_every_other_k_point_percent": 4.8}}, "range_across_methods_as_percent_of_their_mean": 8.7, "what_it_adds_to_a_via_of_10_by_10_nm_in_r²SCAN_ohm": 16.7, "specific_resistance_if_the_join_scattered_every_electron_at_random_from_r²SCAN's_leads_fOhm_m2": 0.919}, "adhesion": {"lower Mo | upper NiAl": {"work_of_adhesion_J_m2": {"r²SCAN": 3.7, "PBEsol": 3.88, "RPBE": 3.1}, "work_functions_of_the_parted_faces_in_r²SCAN_eV": {"lower half": 4.41, "upper half": 4.8}}}, "the_last_work_in_two_codes_by_r²SCAN_on_the_relaxation's_k_points_J_m2": {"VASP": 3.69, "our DFT code": 3.67}, "with_copper_for_comparison": {"Cu(111) | Mo(110)": {"specific_resistance_fOhm_m2": {"r²SCAN": 1.46, "PBEsol": 1.39, "LAK": 1.53}, "work_of_adhesion_J_m2": {"r²SCAN": 3.58, "PBEsol": 3.82, "RPBE": 2.85}}, "Cu(111) | NiAl(110)": {"specific_resistance_fOhm_m2": {"r²SCAN": 0.364, "PBEsol": 0.358, "LAK": 0.374}, "work_of_adhesion_J_m2": {"r²SCAN": 2.78, "PBEsol": 2.93, "RPBE": 2.12}}}, "bonds_and_charges_in_r²SCAN": {"lower Mo | upper NiAl": {"spacing_of_the_two_first_layers_A": 2.29, "their_ranges_of_heights_A": [0.02, 0.04], "pairs_of_the_two_materials": {"Mo-Al": {"shortest_A": 2.7, "within_3.19_A": {"per_nm2": 18.1, "mean_A": 2.7}}, "Mo-Ni": {"shortest_A": 2.59, "within_3.3_A": {"per_nm2": 27.1, "mean_A": 2.85}}}, "atoms_at_the_interface": {"lower Mo": {"Mo": {"atoms": 6, "mean_bader_charge_e": -0.05}}, "upper NiAl": {"Ni": {"atoms": 4, "mean_bader_charge_e": -1.68}, "Al": {"atoms": 4, "mean_bader_charge_e": 1.8}}}}, "the leads' deeper relaxed planes": {"lower Mo": {"Mo": {"atoms": 12, "mean_bader_charge_e": 0.01}}, "upper NiAl": {"Ni": {"atoms": 8, "mean_bader_charge_e": -2.04}, "Al": {"atoms": 8, "mean_bader_charge_e": 2.02}}}, "net_bader_charge_e_per_nm2": {"lower Mo": -0.6, "upper NiAl": 0.6}}, "structure": {"about": "The relaxed slab. Its first 12 atoms and its next 16 are perfect crystal, which the lower and the upper lead continue.", "cell_A": [[5.5924, 0.0, 0.0], [0.0, 7.9089, 0.0], [0.0, 0.0, 33.0]], "atoms_A": [["Mo", 3.728, 5.273, 8.679], ["Mo", 2.796, 0.0, 8.679], ["Mo", 1.864, 2.636, 8.679], ["Mo", 0.932, 5.273, 8.679], ["Mo", 0.0, 0.0, 8.679], ["Mo", 4.66, 2.636, 8.679], ["Mo", 4.66, 6.591, 6.5], ["Mo", 3.728, 1.318, 6.5], ["Mo", 2.796, 3.954, 6.5], ["Mo", 1.864, 6.591, 6.5], ["Mo", 0.932, 1.318, 6.5], ["Mo", 0.0, 3.954, 6.5], ["Ni", 3.731, 1.323, 23.653], ["Ni", 3.731, 5.278, 23.653], ["Ni", 0.935, 1.323, 23.653], ["Ni", 0.935, 5.278, 23.653], ["Al", 5.129, 3.301, 23.653], ["Al", 5.129, 7.255, 23.653], ["Al", 2.333, 3.301, 23.653], ["Al", 2.333, 7.255, 23.653], ["Ni", 3.731, 3.301, 25.708], ["Ni", 3.731, 7.255, 25.708], ["Ni", 0.935, 3.301, 25.708], ["Ni", 0.935, 7.255, 25.708], ["Al", 5.129, 5.278, 25.708], ["Al", 5.129, 1.323, 25.708], ["Al", 2.333, 5.278, 25.708], ["Al", 2.333, 1.323, 25.708], ["Mo", 0.933, 1.319, 15.204], ["Mo", 5.536, 3.922, 15.187], ["Mo", 4.716, 6.624, 15.186], ["Mo", 3.729, 1.319, 15.204], ["Mo", 2.74, 3.922, 15.187], ["Mo", 1.92, 6.624, 15.186], ["Mo", 1.867, 2.641, 13.046], ["Mo", 0.932, 5.273, 13.038], ["Mo", -0.003, -0.004, 13.046], ["Mo", 4.663, 2.641, 13.046], ["Mo", 3.728, 5.273, 13.038], ["Mo", 2.793, -0.004, 13.046], ["Mo", 2.8, 3.954, 10.869], ["Mo", 1.861, 6.591, 10.869], ["Mo", 0.932, 1.318, 10.863], ["Mo", 0.004, 3.954, 10.869], ["Mo", 4.657, 6.591, 10.869], ["Mo", 3.728, 1.318, 10.863], ["Ni", 3.778, 3.269, 17.472], ["Ni", 3.685, 7.284, 17.472], ["Ni", 0.981, 3.269, 17.472], ["Ni", 0.888, 7.284, 17.472], ["Al", 5.13, 5.276, 17.489], ["Al", 5.129, 1.323, 17.51], ["Al", 2.334, 5.277, 17.489], ["Al", 2.333, 1.323, 17.51], ["Ni", 3.731, 5.277, 19.532], ["Ni", 3.731, 1.322, 19.556], ["Ni", 0.935, 5.277, 19.532], ["Ni", 0.935, 1.322, 19.556], ["Al", 5.116, 7.252, 19.54], ["Al", 5.142, 3.303, 19.54], ["Al", 2.32, 7.252, 19.54], ["Al", 2.346, 3.303, 19.54], ["Ni", 3.73, 7.26, 21.606], ["Ni", 3.733, 3.295, 21.606], ["Ni", 0.933, 7.26, 21.606], ["Ni", 0.937, 3.295, 21.606], ["Al", 5.129, 1.323, 21.604], ["Al", 5.129, 5.278, 21.593], ["Al", 2.333, 1.323, 21.604], ["Al", 2.333, 5.278, 21.593]]}, "run_times": ["r²SCAN relaxation of a bulk crystal, in our DFT code, 2 runs (1 to 2 atoms): 5 to 6 s each on 8 vCPUs (AMD EPYC).", "r²SCAN relaxation of the bulk crystals on their common plane lattice, in our DFT code (2 atoms): 26 s on 16 vCPUs (AMD EPYC).", "search for the stack's forms with the learned potentials PET-MAD-XS and PET-MAD, 2 runs (70 atoms): 302 to 316 s each on 16 vCPUs (AMD EPYC).", "r²SCAN relaxation of the stack, in our DFT code, 2 runs (70 atoms): 15 to 18 s each on one H200.", "r²SCAN single point, in our DFT code, 2 runs (40 to 70 atoms): 23 to 36 s each on one H200.", "r²SCAN relaxation of one of the parted halves, in our DFT code (30 atoms): 59 s on 16 vCPUs (AMD EPYC).", "r²SCAN single point, in our DFT code (30 atoms): 449 s on 16 vCPUs (AMD EPYC).", "PBEsol relaxation of a bulk crystal, in our DFT code (1 atoms): 5 s on 16 vCPUs (AMD EPYC).", "PBEsol relaxation of a bulk crystal, in our DFT code (2 atoms): 8 s on 8 vCPUs (AMD EPYC).", "PBEsol single point, in our DFT code (30 atoms): 189 s on 16 vCPUs (AMD EPYC).", "RPBE relaxation of a bulk crystal, in our DFT code (1 atoms): 4 s on 16 vCPUs (AMD EPYC).", "RPBE relaxation of a bulk crystal, in our DFT code (2 atoms): 11 s on 8 vCPUs (AMD EPYC).", "RPBE single point, in our DFT code (30 atoms): 230 s on 16 vCPUs (AMD EPYC).", "r²SCAN relaxation of one of the parted halves, in our DFT code (40 atoms): 10 s on one H200.", "PBEsol single point, in our DFT code, 2 runs (40 to 70 atoms): 17 to 24 s each on one H200.", "RPBE single point, in our DFT code, 2 runs (40 to 70 atoms): 22 to 26 s each on one H200.", "r²SCAN transmission in our DFT code (140 atoms): 51 s on one H200.", "PBEsol transmission in our DFT code (140 atoms): 45 s on one H200.", "LAK transmission in our DFT code (140 atoms): 69 s on one H200."]}